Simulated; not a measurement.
{"film": "amorphous In–Ga–Zn oxide (In:Ga:Zn = 1:1:2)", "defect": "one F in place of an O", "series": "F atoms in place of O in amorphous In–Ga–Zn oxide (In:Ga:Zn = 1:1:2), from site to site", "method": "Plane-wave PAW DFT in our DFT code, at the one k-point (¼, ¼, ¼) and at the film's own fixed lattice. r²SCAN found the structures, with the middle of a smooth cutoff at 330 eV in the searches and then at 540 eV. HSE06, DD-PBE0 and HISS are single points at those structures, at 510 eV. DD-PBE0 has 1/ε∞ = 0.28 of exact exchange, by the film's calculated ε∞, and HISS is a double range-separated hybrid. An even number of electrons was relaxed without spin, and then tested for a lower magnetic state in r²SCAN, but not in the hybrids. \"HSE06, relaxed\" is no single point, but has each structure converged again in HSE06. At each charge DFT relaxed starting structures about the site. Where a first round of those gave a form of the wanted sort, with an even number of electrons, a learned potential proposed more. The lowest form of that sort was taken, which needn't be the lowest in the cell. Where hops were searched, it then settled, step by step, into any lower minimum that it reaches with its charge kept, either over less than 0.2 eV or, if that minimum is no hop away, by a way no higher than its lowest hop. The film wasn't annealed about it. At +1 it's the ion F⁻ at the chosen O's site, or within 2.5 Å of it. At −1, r²SCAN searched for a form that traps two further electrons on metals, of which one lies within 4.2 Å of that site or of the ion. Where there is none, or the level (+1/−1) lies over the conduction edge, it's a shallow donor as far as this search shows, and any such trap is at most metastable. Its starts had the ion at or beside its site, so that form and level are for an ion that has had no time to diffuse away. Parting into a neutral vacancy and a distant ion is often lower, and is estimated apart, where both were calculated. That adds the vacancy's formation energy to that of the added ion that is its cell's lowest in r²SCAN, with no interaction or barrier. Charge 0 wasn't searched, since all three traps of one electron that we tested gave it to the band in a larger cell. A formation energy has the Fermi level at the same method's conduction edge, counts F from ½F₂ and O from ½O₂ at rest, and has Kumagai and Oba's correction for a charge's images. A level (q/q′) is the Fermi level at which those charges' lowest forms tie. Unless they say otherwise, levels are counted from the same method's conduction edge in the perfect cell, with its atoms at rest, so a positive one is in the band. The valence edge is that cell's highest filled level, and a level under it means that the holes would rather be in the band. Two charges' forms may lie at different places, and what is calculated from both then includes the energy of that move. The edges are from a 2×2×2 mesh through Γ. Electrons that spread over more than a quarter of the atoms are the band's, and give no value. Atoms' charges and spins, lengths and harmonic wavenumbers are r²SCAN's, the last with all but the defect's own atoms held. A free energy adds the ideal gases, those atoms' modes and an O₂'s spin states, less the chosen O's three modes for each O of the film that those atoms include or replace, and no other change in the film's vibrations or edges. To see whether the glass itself had relaxed, each of r²SCAN's forms was undone and relaxed, which can miss a gain. A form one hop away wasn't, and may include one. It's the end of a hop that was recorded, and others may end lower. In, Ga and Zn count as bonded to O, F or N within 2.65, 2.35 and 2.5 Å, and to Cl within 0.35 more. Two anions are bonded within 2.1 Å, or 2.3 with Cl. A metal's count of O leaves out an added O₂. Its bond to O is broken or made if it passes that length by 0.15 Å on both sides. Coordinates are in Å from the middle of the defect's anions, or from the O that has most of a lone hole, as are a form's distances to the chosen site and to other forms. The film's change leaves out any atom that is added or taken out, with its bonds.", "film's_making": "The film is modelled by 8 cubic, periodic and stoichiometric cells of 162 atoms, with no surface and no hydrogen of their own. A learned potential cooled each from a melt, at 30 K/ps from 1,900 to 700 K, at no pressure. Most compositions were cooled more slowly, but those like this one then tend to crystallise. r²SCAN relaxed the cells to zero pressure, though a cube keeps a shear stress of about 1 GPa, and aged them: it put a vacancy (neutral, and +2) or a proton at each O, or a hydride beside each metal atom, relaxed, undid that and relaxed again, and kept any form that was over 0.04 eV lower with no O–O or metal–metal bond. A wider search can still find lower ones. A sputtered or ALD film isn't made so, and its structure may differ.", "known_errors": "At 30 sites of ten such defects in three compositions, r²SCAN's search was repeated with up to twice the starts and other random shakes. Of their 55 forms, 51 kept their energy within 0.05 eV. The other four differed by 0.3 to 0.5 eV (20 to 35% of r²SCAN's mean gap), two each way, so a search can miss a lower form. The two that fell were among the five traps beside F or Cl, so the level (+1/−1) may well be too high, there by 0.15 eV. In cells four times as large, relaxed again in r²SCAN at the lower cutoff and with no new search, 55 formation energies moved by 0.13 eV, and 39 levels by 0.12 (root mean squares; both about 9% of that gap). Those of charged added O, of two holes and of two trapped electrons moved by up to 0.5. At the same structures, 16 r²SCAN levels differed in VASP by 0.04 eV, and 47 formation energies by 0.08 (root mean squares; 3 and 6% of that gap). From each method's conduction edge, 27 two-electron levels of added O, and of N, F or Cl in an O's place, lay on average 0.60 eV higher in r²SCAN than in the RPA with G₀W₀'s edge, and 0.42 higher in HSE06 (20 and 14% of G₀W₀'s gap). DD-PBE0's and HISS's differed from the RPA's by 2 and 4% of it (root mean squares).", "lab_check": "No energy or level of this defect in an amorphous film was compared with a measurement, so those and their trends with composition are unchecked. In crystals, the enthalpies of making ZnF₂ and GaF₃ from their metals' oxides and F₂, with O₂ given off, were compared with measured ones, at 298 K and with r²SCAN's harmonic modes. HSE06's were 2.5% off (0.05 eV for each F; a root mean square), within our bar of 0.2 eV, r²SCAN's and DD-PBE0's 3%, and HISS's 6%. In crystalline In₂O₃ and ZnO, r²SCAN's search found no form that traps further electrons. That agrees with measured films of In₂O₃ and (Mg,Zn)O, in which F is a shallow donor, though most of their F gives no carrier. HSE06's gap of amorphous InGaZnO₄ is 21% under measured ones, and DD-PBE0's and HISS's are 8 to 9% over.", "cell": {"atoms": "In18 Ga18 Zn36 O90", "side_Å": 12.73, "film's_density_g/cm³": 5.67}, "site": "cell 4, site 107 (InZn2), an O that was chosen at random, apart from its cell's others", "that_O_in_the_perfect_film": {"its_metals_(and_how_many_O_each_has)": "Zn at 1.92 Å (4 O), Zn at 1.95 Å (4 O), In at 2.11 Å (5 O)", "Bader_charge_e": -1.24, "electron's_potential_energy_over_the_mean_at_O_eV": 0.31, "atoms_within_3.5_Å_of_it_xyz": "O 0.00 0.00 0.00; Zn 0.96 -1.65 -0.18; Zn -1.10 -0.75 1.43; In -1.47 0.10 -1.51; Zn 2.10 1.56 -0.23; O -2.47 -1.44 -0.10; O 2.39 0.21 -1.61; O -0.18 1.34 -2.77; O 2.13 -1.66 1.55; O -2.31 1.93 -1.03; O -0.18 -3.11 -1.00; O 2.49 1.44 1.76; O -0.51 -2.40 2.34; O -0.15 0.82 3.31; Zn 1.32 0.11 -3.19; In -0.69 3.11 -1.40"}, "cell's_gap_eV": {"r²SCAN": 1.33, "HSE06": 2.48, "DD-PBE0": 3.46, "HISS": 3.37, "HSE06, relaxed": 2.56}, "calculated_static_permittivity_in_the_correction": 11.5, "charges": [{"charge": "+1", "starting_structures": "22", "it_is": "a fluoride ion", "its_anions": [{"atom": "F", "its_metals_(and_how_many_O_each_has)": "Zn at 2.05 Å (3 O), Zn at 2.06 Å (4 O), In at 2.29 Å (4 O)", "Bader_charge_e": -0.78}], "from_the_chosen_site_Å": 0.2, "film's_change": {"furthest_move": "O by 0.37 Å", "bonds_made": "1 Zn–O"}, "atoms_within_3.5_Å_xyz": "F 0.00 0.00 0.00; Zn -1.10 -0.96 1.44; Zn 1.19 -1.66 -0.27; In -1.54 0.17 -1.68; O -2.30 -1.40 -0.17; O 2.36 0.00 -1.42; Zn 2.43 1.64 -0.31; O -0.02 1.29 -2.74; O -2.11 2.00 -1.00; O 2.19 -1.65 1.47; O -0.01 -3.02 -1.02; O 0.07 0.78 3.25; O -2.50 0.06 2.29; O -0.38 -2.51 2.31; In -0.44 3.12 -1.38; Zn 1.47 0.06 -3.16", "its_own_atoms'_wavenumbers_cm⁻¹": [319, 281, 232], "formation_energy_eV": {"r²SCAN": -1.22, "HSE06": -1.0, "DD-PBE0": -0.6, "HISS": -0.67, "HSE06, relaxed": -0.97}, "of_which_the_images'_correction_in_r²SCAN_eV": 0.13, "to_add_for_a_free_energy_eV": {"against": "1 bar of F₂ and 0.2 bar of O₂", "100 °C": -0.07, "250 °C": -0.09, "400 °C": -0.12}}, {"charge": "−1", "starting_structures": "45, of which 28 shared their charge with a band, or had no bond to hold it", "it_is": "a fluoride ion, with two electrons trapped near it", "its_anions": [{"atom": "F", "its_metals_(and_how_many_O_each_has)": "Zn at 1.95 Å (4 O), Zn at 2.00 Å (3 O)", "Bader_charge_e": -0.8}], "trapped_electrons": {"of_the_highest_filled_level": "In with 4 O has 21% (and gains 0.59 e), In with 5 O has 12% (and gains 0.33 e)", "closest_of_those_metals": "In–In at 2.89 Å, against 3.45 in the perfect film"}, "from_the_chosen_site_Å": 0.45, "film's_change": {"furthest_move": "O by 1.24 Å", "move_over_0.5_Å": "3 O, 1 Ga, 1 In and 2 Zn", "bonds_broken": "1 In–O, 1 Ga–O and 1 Zn–O", "bonds_made": "1 In–O, 1 Ga–O and 2 Zn–O"}, "atoms_within_3.5_Å_xyz": "F 0.00 0.00 0.00; Zn 1.27 -1.44 -0.35; Zn -1.05 -0.94 1.42; In -1.76 0.66 -2.01; O 2.48 0.28 -1.60; O 0.07 -2.83 -1.17; O 2.36 -1.46 1.36; O -2.34 0.32 2.06; O 0.26 0.99 3.08; Zn 2.61 1.88 -0.49; O -2.50 -2.02 0.53; O -0.17 -2.38 2.31; O 0.02 1.52 -2.96", "its_own_atoms'_wavenumbers_cm⁻¹": [355, 297, 137], "trapped_electrons'_Kohn–Sham_level_from_the_conduction_edge_eV": {"r²SCAN": -0.04, "HSE06": -0.53, "DD-PBE0": -1.35, "HISS": -0.91, "HSE06, relaxed": -0.68}, "formation_energy_eV": {"r²SCAN": -0.1, "HSE06": -0.37, "DD-PBE0": -0.78, "HISS": -0.62, "HSE06, relaxed": -0.42}, "of_which_the_images'_correction_in_r²SCAN_eV": 0.03, "to_add_for_a_free_energy_eV": {"against": "1 bar of F₂ and 0.2 bar of O₂"}}], "between_the_charges'_forms_in_r²SCAN_Å": {"+1 and −1": 0.3}, "levels_from_the_conduction_edge_eV": {"(+1/−1)": {"r²SCAN": 0.56, "HSE06": 0.32, "DD-PBE0": -0.09, "HISS": 0.02, "HSE06, relaxed": 0.28}}, "stablest_of_these_charges_at_the_conduction_edge,_before_any_hop": {"r²SCAN": "+1", "HSE06": "+1", "DD-PBE0": "−1", "HISS": "+1", "HSE06, relaxed": "+1"}, "those_methods_agree_on_it": false, "formation_energy_of_this_site's_bare_vacancy,_before_any_settling_elsewhere,_by_charge_eV": {"+2": {"r²SCAN": 3.2, "HSE06": 3.37, "DD-PBE0": 4.21, "HISS": 4.23, "HSE06, relaxed": 3.43}, "0": {"r²SCAN": 3.27, "HSE06": 3.1, "DD-PBE0": 3.17, "HISS": 3.55, "HSE06, relaxed": 3.09}}, "energy_of_filling_it_from_½F₂,_with_electrons_at_the_conduction_edge_eV": {"from charge 0 to +1": {"r²SCAN": -4.49, "HSE06": -4.1, "DD-PBE0": -3.77, "HISS": -4.22, "HSE06, relaxed": -4.06}, "from charge +2 to +1": {"r²SCAN": -4.42, "HSE06": -4.37, "DD-PBE0": -4.82, "HISS": -4.9, "HSE06, relaxed": -4.4}}, "if_it_parts_into_that_vacancy_and_a_distant_ion": {"added_ions_compared_in_this_cell": 2, "its_sum_with_the_neutral_vacancy's_eV": {"r²SCAN": -0.47, "HSE06": -0.69, "DD-PBE0": -1.12, "HISS": -1.01, "HSE06, relaxed": -0.73}, "level_(+1/−1)_with_that_sum,_from_the_conduction_edge_eV": {"r²SCAN": 0.37, "HSE06": 0.15, "DD-PBE0": -0.26, "HISS": -0.17, "HSE06, relaxed": 0.12}}, "notes": ["At charge −1, in r²SCAN, the highest filled level lies over the conduction edge or within 0.3 eV of it, so in a larger cell the band may take its electrons.", "At charge −1, the film doesn't go back once the defect is undone, but in r²SCAN stays 0.37 eV over where it began.", "In r²SCAN, HSE06, HISS and relaxed HSE06 it's a shallow donor here, unless the ion can leave its site behind, and this form at −1 is at most metastable."], "note_on_the_runs": "A run of rough relaxations has up to four, with the time of all and the steps of the longest.", "run_times": ["rough r²SCAN relaxations of a search, in our DFT code, 29 runs (162 atoms): 91 to 1,555 s each on 4 vCPUs (AMD EPYC, Intel Xeon).", "relaxations with a learned potential, and not DFT (162 atoms): 7 s on one shared H100.", "r²SCAN relaxation and single point, in our DFT code, 3 runs (162 atoms): 173 to 357 s each on 8 vCPUs (AMD EPYC, Intel Xeon).", "single points in HSE06, DD-PBE0, HISS, with the search for lower states, in our DFT code, 2 runs (162 atoms): 45 to 49 s each on one H100.", "HSE06 relaxation and single point, in our DFT code, 2 runs (162 atoms): 23 to 41 s each on one H100.", "r²SCAN force constants by finite differences, in our DFT code, 3 runs (162 atoms): 178 to 421 s each on 8 vCPUs (AMD EPYC, Intel Xeon).", "the molecule F₂ in each method, with its modes, in our DFT code (2 atoms): 385 s on 8 vCPUs (Intel Xeon).", "the molecule O₂ in each method, in our DFT code (2 atoms): 54 s on one H200.", "rough r²SCAN relaxations of a search, in our DFT code (162 atoms): 8 s on one H200.", "r²SCAN relaxation and single point, in our DFT code (162 atoms): 12 s on one H200.", "single points in HSE06, DD-PBE0, HISS, with the search for lower states, in our DFT code (162 atoms): 41 s on one H200.", "HSE06 relaxation and single point, in our DFT code (162 atoms): 25 s on one H200.", "single points in r²SCAN, HSE06, DD-PBE0, HISS, with the search for lower states, in our DFT code (162 atoms): 126 s on one H200.", "single points in HSE06, with the search for lower states, in our DFT code (162 atoms): 39 s on one H200."]}